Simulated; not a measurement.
{"formula": "V2O3(SeO3)2", "space_group": "P2_1/c", "property": "band gap under pressure", "method": {"name": "r²SCAN, from cells of slightly less and more volume with the shape and atoms relaxed, at 0 K", "program": "dft", "known_error": "In our tests of r²SCAN on nine mostly stiff crystals without moments, the gap's dE/d ln V was on average 1.0 eV from the measured one and its dE/dP 7 meV per GPa, though a soft crystal's error per GPa can be many times that."}, "notes": ["The remaining notes are on the crystal's structure and ground state.", "In our tests on thirteen oxides of pentavalent V, the gap in r²SCAN was from 13% narrower than the measured one to 30% wider, and more often wider."], "structure": {"cell": {"a": 8.058, "b": 10.355, "c": 10.423, "beta": 126.72}, "sites": [["V", "4e", 0.0188, 0.1032, 0.2934], ["V", "4e", 0.3721, 0.0312, 0.7167], ["Se", "4e", 0.2445, 0.3366, 0.6329], ["Se", "4e", 0.3166, 0.6559, 0.8764], ["O", "4e", 0.0865, 0.7265, 0.7269], ["O", "4e", 0.1046, 0.5491, 0.3817], ["O", "4e", 0.1381, 0.5444, 0.149], ["O", "4e", 0.223, 0.5298, 0.926], ["O", "4e", 0.2358, 0.186, 0.2903], ["O", "4e", 0.2435, 0.1777, 0.577], ["O", "4e", 0.3682, 0.5747, 0.7641], ["O", "4e", 0.4479, 0.0886, 0.8823], ["O", "4e", 0.4955, 0.6388, 0.2666]], "relaxed_in": "r²SCAN", "starting_structure": "a measured one from the Crystallography Open Database"}, "values": {"gap_slope_with_pressure_meV_per_GPa": -43.4, "gap_slope_with_log_volume_eV": 1.65, "least_direct_gap_slope_with_log_volume_eV": 1.65, "hydrostatic_bulk_modulus_GPa": 37.9}, "ground_state": {"method": "r²SCAN", "program": "dft", "energy_above_hull_meV_per_atom": 0, "band_gap_eV": 2.14, "magnetic_order": "none"}, "notes_on_the_results": {"notes": ["With 2% less and more volume (steps of 0.02 in ln V), and the shape and atoms relaxed, the pressure changes by +0.85 and −0.67 GPa, which is a bulk modulus of 37.9 GPa. Each 1% of volume changes a by 0.17%, b by 0.07% and c by 0.59%, and the angles too.", "The r²SCAN gap changes by −34 meV when squeezed and by +32 meV when stretched, so dE/d ln V is 1.65 eV and dE/dP is −43.4 meV per GPa.", "The gap stays direct, so the least direct gap has nearly the same slope."]}, "run_times": {"this_property": ["r²SCAN relaxation in a fixed cell, 7 runs (52 atoms, 60 k-points): from 60 s (4 steps) to 2.0 min (8 steps) on 16 vCPUs (AMD EPYC), summing to 11 min.", "r²SCAN single point with band energies, 3 runs (52 atoms, 16 k-points, bands at 56 k-points): 27 to 31 s each on 16 vCPUs (AMD EPYC), summing to 87 s.", "Together these used 3.2 vCPU-hours."]}}